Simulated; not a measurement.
{"formula": "LuBiO3", "space_group": "C2/c", "property": "point defect", "of": {"defect": "Bi on Lu's site", "site": ["Lu", "4c", 0.25, 0.25, 0]}, "method": {"name": "r²SCAN supercell at one k-point, searched from several starting structures in PBEsol, corrected for its size, and set against HSE06's band edges", "program": "VASP 6.6.1, with our DFT code for the band edges and the permittivity, and pydefect 0.10.1 for the correction"}, "notes": ["Charges from +2 to 0 were calculated, in a supercell of 60 atoms whose images lie 10.3 Å apart. There, at one mean-value k-point, away from Γ, VASP relaxed twelve defect structures with PBEsol, and then, with r²SCAN, the best at each charge that the defect held. A relaxation stops, often at its first step in the second functional, once it is predicted to gain under 4 meV more in the first or 8 meV in the second, and that gain is counted. One that runs out of steps may have up to 50 meV left. The size correction (after Kumagai and Oba) uses a static permittivity of 14 to 41 by axis. Of two sites it is on the one that is lowest at a charge of +2, by 0.33 eV in PBEsol. Its other charges were started only there, and on another site its levels may differ.", "Only the nearest neighbours are listed, so longer bonds may be left out. In such a compound of Bi, HSE06's gap may be too wide as well as too narrow, and the levels' depths err with it. The edges' error also passes into the formation energies of charged states, and of those with a shallow or localised carrier.", "The remaining notes are on the crystal's structure and ground state.", "With spin–orbit coupling a gap in r²SCAN is usually too narrow, so it needn't be nearer the real one than the gap without."], "caution": "Some of these results are doubtful; see the notes after them.", "values": {"host_band_gap_eV": 4.1, "stable_charges": [2, 0], "further_charges_may_be_stable": true, "transition_levels": [{"charges": "+2/0", "above_valence_band_eV": 1.72, "below_conduction_band_eV": 2.38}], "formation_energy_with_fermi_level_at_valence_band_top_eV": {"+2": -2.9, "+1": -1.04, "0": 0.54}, "formation_energy_with_fermi_level_in_mid_gap_eV": 0.54, "growth_for_these_energies": {"favours_the_defect": "most", "chemical_potentials_from_elements_at_0_K_eV": {"Bi": 0.0, "Lu": -6.44}, "in_equilibrium_with": ["the phases into which the crystal would decompose, in its place", "solid Bi₂O₃ from the Materials Project", "solid Lu₂O₃ from the Materials Project"]}, "capture_of_a_carrier": {"charge_before": 2, "captures": "electron", "zero_phonon_line_eV": 2.24, "relaxation_energy_eV": 1.15, "mean_phonon_energy_meV": 70, "huang_rhys_factor": 16.4, "classical_barrier_to_nonradiative_capture_eV": 0.26, "emission_peak_if_radiative_eV": 1.1, "emission_width_at_300_K_eV": 0.71}}, "structure": {"cell": {"a": 10.25, "b": 6.096, "c": 10.459, "beta": 108.45}, "sites": [["Lu", "4c", 0.25, 0.25, 0], ["Lu", "4e", 0, 0.2497, 0.25], ["Bi", "8f", 0.1362, 0.1689, 0.6347], ["O", "8f", 0.0774, 0.1713, 0.0792], ["O", "8f", 0.1489, 0.0356, 0.8274], ["O", "8f", 0.1673, 0.4593, 0.368]], "relaxed_in": "r²SCAN", "starting_structure": "a calculated one from the Alexandria database"}, "ground_state": {"method": "r²SCAN", "program": "our DFT code", "energy_above_hull_meV_per_atom": 31, "magnetic_order": "none"}, "notes_on_the_results": {"notes": ["Aligned by the mean electrostatic potential, HSE06's valence-band top lies 0.59 eV below r²SCAN's, and its conduction-band bottom 0.20 eV above r²SCAN's, whose gap is 3.32 eV with the supercell's settings. These values leave out spin–orbit coupling, which narrows the ground state's gap by 0.31 eV. Unless it is said below, a deep level stays put while those edges move, so its depth changes by that edge's shift.", "The level (+2/0) takes more than one electron at once (negative U), and there the charge +1 lies 0.14 eV higher.", "At a charge of +2, it has 6 O at 2.11 to 2.17 Å, where Lu had 6 O at 2.20 to 2.24 Å. At a charge of 0, it has 6 O at 2.30 to 2.36 Å, where Lu had 6 O at 2.20 to 2.24 Å.", "These energies put the crystal 31 meV per atom above its competing phases of other formulas, so it is taken as level with them, which narrows the chemical potentials' range or fixes them.", "At a charge of +2 the defect can capture an electron from the conduction-band bottom, which frees 2.24 eV. The atoms then move, by 3.3 amu^½ Å in mass-weighted distance, and give 1.15 eV to phonons, so the emission peaks at 1.10 eV. Of that relaxation, 0.30 eV is the correction for the cell's size, mostly for the ions' polarisation beyond it. The motion and its forces are only those within the cell. By the forces that set off that motion, the phonons' mean energy is 70 meV, and so the Huang–Rhys factor is 16. That makes the band 0.67 eV wide at half its height in the cold, and 0.71 eV at 300 K. The two states' parabolas cross 0.26 eV up, which is the classical barrier to capture without light. Any error in HSE06's gap passes into these energies. This capture is at the level (+2/+1), 1.86 eV above the valence-band top and 2.24 eV below the conduction-band bottom. That isn't among the levels above, since the state at a charge of +1 misses being stable by 0.14 eV where it comes nearest. In that state, with one unpaired electron and 87% of the atoms' spin on one Bi and six O, it has 6 O at 2.23 to 2.26 Å, where Lu had 6 O at 2.20 to 2.24 Å. Stiff modes rule the phonons' mean energy, so the Huang–Rhys factor is a lower bound. The electron is taken from its band's edge, though by this method it first traps itself in this crystal, by 0.43 eV, which would lower the zero-phonon line by as much. In our tests in GaN, this method's emission peaks were 0.15 to 0.9 eV too low.", "No run was made at a negative charge, since the search stops where PBEsol shows no level of the defect's own for more electrons, so such a state isn't ruled out.", "O₂ is taken as no richer than at 1000 K and 1 bar, and all else is at 0 K. With the Fermi level less than 1.45 eV above the valence-band top its energy is below zero, so it would form until it had pushed the Fermi level back.", "The remaining notes are on the crystal's structure and ground state.", "The crystal's relaxation began in space group Cc with 20 atoms in the primitive cell, and ended within 0.03 Å of the higher symmetry of space group C2/c.", "Without spin–orbit coupling, a wide gap in r²SCAN of an oxide of Bi is typically within about 10% of the measured edge of absorption."], "on_the_method": {"known_error": "This sort of defect wasn't checked systematically, but donors' levels deeper than 0.1 eV were 0.4 eV from measured ones on average, and anion vacancies' 0.6 eV; formation energies were 0.5 eV off for Schottky and Frenkel pairs, nearly all in halides, and a like calculation of neutral oxygen vacancies was 0.8 eV off."}}, "run_times": {"this_property": ["Our DFT code, r²SCAN single point (20 atoms, 32 k-points): 19 s on 4 vCPUs (Intel Xeon).", "Our DFT code, r²SCAN single point (20 atoms, 120 k-points): 14 s on 16 vCPUs (AMD EPYC).", "Our DFT code, HSE06 single point with band energies (20 atoms, 18 k-points, bands at 4 k-points): 99 s on 16 vCPUs (AMD EPYC).", "Our DFT code, r²SCAN single point with band energies (20 atoms, 64 k-points, bands at 4 k-points): 33 s on 4 vCPUs (Intel Xeon).", "Our DFT code, r²SCAN DFPT Γ-point phonons, permittivity and Born charges with their ground state (20 atoms, 32 k-points, further k-points of its own for the field's response): 71 s on 16 vCPUs (AMD EPYC).", "Our DFT code, r²SCAN DFPT Γ-point phonons with their ground state (20 atoms, 108 k-points): 2.6 min on 16 vCPUs (AMD EPYC).", "pydefect, finite-size charge corrections, 11 runs: 2 to 3 s each on 4 vCPUs (AMD EPYC), summing to 23 s.", "Its runs, timed or not, include those on the perfect crystal, and any on an element, but not those behind its hull of competing phases."]}}